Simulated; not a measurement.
{"formula": "Ta4N5", "space_group": "I4/m", "property": "surface energy and work function", "of": {"face": "(0 0 1)", "termination": "Ta4N5, with Ta4N5 at 2.13 Å beneath it as cut"}, "method": {"name": "r²SCAN on a slab", "program": "dft", "known_error": "In our r²SCAN tests, work functions were 0.2 eV too low on average and up to 0.7 (37 faces of 16 crystals), and five elements' mean surface energies within 21% of measurement; compounds' are untested."}, "notes": ["The surface stress is rough: in our test on one face of a metal, it went from 0.8 to 1.9 N/m with the mesh and the thickness.", "The cut breaks 25.5 Ta–Ta (2.95 to 3.17 Å) and 17.0 Ta–N (2.14 Å) bonds per nm², for the two new faces together.", "The slab is bare and stoichiometric. A learned potential (PET-OMat) chose its cut and starting positions, from which r²SCAN relaxed it. A reconstruction may have been missed, and no other thickness was tried.", "The values leave out spin–orbit coupling."], "values": {"surface_energy_J_per_m2": 1.53, "work_function_eV": 2.92, "tensile_surface_stress_averaged_over_directions_N_per_m": 4.8, "outer_atoms_move_out_from_slab_middle_A": {"N": {"least": 0.09, "greatest": 0.2}, "Ta": -0.13}}, "structure": {"cell": {"a": 6.866, "c": 4.264}, "sites": [["Ta", "8h", 0.1055, 0.2829, 0], ["N", "2a", 0, 0, 0], ["N", "8h", 0.1915, 0.5918, 0]], "relaxed_in": "r²SCAN", "starting_structure": "a calculated one from the Materials Project", "slab": {"atoms": 45, "thickness_A": 10.7, "surface_cell": {"a": 6.87, "b": 6.87, "gamma": 90.0}}}, "ground_state": {"method": "r²SCAN", "program": "dft", "energy_above_hull_meV_per_atom": 52, "magnetic_order": "none"}, "run_times": {"this_property": ["The learned potential PET-OMat, first guess at the structure, which DFT may not use (9 atoms): 9 s on 4 vCPUs (Intel Xeon).", "The learned potential PET-OMat, screening and relaxations of candidate slabs, 3 runs (at most 112 atoms): from 47 s (1 face) to 3.4 min (14 faces) on 16 vCPUs (AMD EPYC), summing to 5.0 min.", "r²SCAN relaxation in a fixed cell, 3 runs (cell with vacuum): from 89 s (27 atoms, 81 k-points, 7 steps) to 2.3 min (45 atoms, 36 k-points, 6 steps) on 16 vCPUs (AMD EPYC), summing to 5.6 min.", "r²SCAN single point, 6 runs: from 19 s (9 atoms, 2,178 k-points) to 97 s (27 atoms, 169 k-points, cell with vacuum) on 16 vCPUs, summing to 4.9 min.", "Together these used 4.2 vCPU-hours.", "These runs were for 3 cuts of its faces together."]}}